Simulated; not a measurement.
{"formula": "PbCu2MnCl8", "space_group": "P-1", "property": "band gap", "method": {"name": "HSE06, without phonons or spin–orbit coupling", "program": "dft", "known_error": "In our tests on 44 magnetic insulators of 3d metals, HSE06 missed the measured gap, mostly an edge of absorption, by 0.7 eV on average, and was usually too wide."}, "notes": ["The least direct gap is taken within one spin.", "Spin–orbit coupling, which is left out, may narrow or close this gap.", "In our tests on 186 insulators with lead, it took 0.3 eV off the gap in the median, and up to 1.4.", "HSE06 can hold up moments and open a false gap in a compound that is really a metal, as many with one d electron or a mixed valence are.", "HSE06 with spin–orbit coupling isn't set up here for magnets.", "Coordinates of k are in the reciprocal axes of the conventional cell.", "The remaining notes are on the crystal's structure and ground state.", "r²SCAN binds monovalent Cu in halides too weakly against divalent Cu and the metal, by 0.3 to 0.5 eV for each Cu atom in our tests against measurement. So it makes the real CuCl, CuBr and CuI unstable, and halides with less Cu too stable.", "r²SCAN+U+rVV10 can choose the wrong magnetic order, or give one to a crystal that really has none."], "caution": "The crystal's structure or ground state is in some doubt; see the notes after the results.", "values": {"band_gap_eV": 0.25, "gap_type": "indirect", "valence_top_at": "zone-boundary point k = (0.5, 0, 0)", "conduction_bottom_at": "zone-boundary point k = (0, 0, 0.5)", "least_direct_gap_eV": 0.31, "least_direct_gap_at": "zone-boundary point k = (0, 0.5, 0)", "band_gap_with_spin_orbit_eV": null, "sizes_of_the_largest_moments_within_atomic_spheres_μB": {"Mn": 4.15, "Cu": 0.56}}, "structure": {"cell": {"a": 5.98, "b": 6.437, "c": 8.185, "alpha": 108.18, "beta": 92.01, "gamma": 104.8}, "sites": [["Pb", "1a", 0, 0, 0], ["Cu", "2i", 0.4545, 0.6646, 0.1853], ["Mn", "1b", 0, 0, 0.5], ["Cl", "2i", 0.1107, 0.7926, 0.6619], ["Cl", "2i", 0.0963, 0.7284, 0.2077], ["Cl", "2i", 0.3845, 0.2475, 0.5474], ["Cl", "2i", 0.4819, 0.2855, 0.0728]], "relaxed_in": "r²SCAN+U+rVV10 (U = 1.7 eV on Mn)", "starting_structure": "a calculated one from the Alexandria database"}, "ground_state": {"method": "r²SCAN+U+rVV10", "program": "dft", "energy_above_hull_meV_per_atom": 105, "band_gap_eV": 0.0, "band_gap_with_spin_orbit_eV": 0.0, "magnetic_order": "ferrimagnetic"}, "notes_on_the_results": {"notes": ["Both edges belong to the majority spin.", "The remaining notes are on the crystal's structure and ground state.", "The crystal's relaxation moved far from the starting structure.", "The crystal comes out as a metal with its U, which suits insulators: a U favours moments, and an order of charges or orbitals that would open a gap can be missed."]}, "run_times": {"this_property": ["HSE06 single point with band energies, 3 runs (12 atoms, 60 k-points, spin-polarised): from 97 s (bands at 7 k-points) to 2.9 min (bands at 13 k-points) on 32 vCPUs (Intel Xeon), summing to 6.1 min.", "PBEsol+U single point, 2 runs (12 atoms, 12 k-points, spin-polarised): 9 to 13 s each on 4 vCPUs (Intel Xeon).", "PBEsol+U search for the lowest filling of the orbitals (12 atoms, 12 k-points, spin-polarised, light settings): 17 s on 4 vCPUs (Intel Xeon).", "Together these used 3.3 vCPU-hours."]}}